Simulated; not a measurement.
{"formula": "Na3MoO4F", "space_group": "Pnma", "property": "relaxed structure and formation energy", "method": {"name": "r²SCAN", "program": "dft", "known_error": "On oxides and halides in our tests, it missed measured formation enthalpies by 0.07 eV per atom and volumes by 1% on average. Its competing phases and elements may have used any of our builds. Put on one zero, their energies agreed within 0.13 meV per atom in nine of ten, but about one magnetic run in fifty ended in another state."}, "notes": ["A learned potential took the relaxation's first steps, and DFT finished it. No distortion of lower symmetry was looked for, except any that an order of spins or orbitals brings, so the crystal may be unstable against one.", "The hull is built from a list of measured and predicted phases of these elements, in the same method. Most of those were relaxed by a learned potential and then loosely by DFT, which in a few left the potential's cell as it was.", "In our tests the cohesive energies of 22 transition metals missed by 0.4 eV per atom on average, and a compound carries its elements' errors in proportion.", "A label such as Na1 counts that element's sites, in the structure's order.", "The formation energy is relative to bcc Na, bcc Mo, O₂ molecules and F₂ molecules.", "Our list of phases has no other structure of this formula, so none was compared.", "In a wide-gap oxide of Ti, V, Nb, Ta, Mo or W, the gap in r²SCAN is typically 0 to 15% below the measured edge of absorption, by our tests."], "structure": {"cell": {"a": 5.544, "b": 7.48, "c": 12.807}, "sites": [["Na", "4c", 0.2259, 0.25, 0.1074], ["Na", "8d", 0.2251, 0.54, 0.8204], ["Mo", "4c", 0.2087, 0.25, 0.5844], ["O", "4c", 0.3228, 0.25, 0.4558], ["O", "4c", 0.3883, 0.25, 0.9201], ["O", "8d", 0.189, 0.5573, 0.1508], ["F", "4c", 0.0044, 0.25, 0.268]], "relaxed_in": "r²SCAN", "before_relaxation": {"source": "a calculated one from the Materials Project", "space_group": "Pnma", "cell": {"a": 5.665, "b": 7.612, "c": 13.042}, "sites": [["Na", "4c", 0.227, 0.25, 0.1073], ["Na", "8d", 0.23, 0.5396, 0.8206], ["Mo", "4c", 0.2093, 0.25, 0.584], ["O", "4c", 0.3242, 0.25, 0.4558], ["O", "4c", 0.3905, 0.25, 0.9211], ["O", "8d", 0.1894, 0.5576, 0.1506], ["F", "4c", 0.0021, 0.25, 0.2672]]}}, "values": {"formation_energy_eV_per_atom": -2.383, "energy_above_hull_meV_per_atom": 15, "cohesive_energy_eV_per_atom": 4.73, "band_gap_eV": 4.99, "gap_is_direct": false, "least_direct_gap_eV": 5.09, "density_g_per_cm3": 3.1, "volume_Å3_per_atom": 14.75, "magnetic_order": "none", "dimensions_of_bonding": 3, "is_polar": false, "nearest_neighbours_Å": {"Mo–O": 1.76, "Na–F": 2.22}, "neighbours": {"Na1 and Na2": "2 F at 2.22 to 2.40 Å and 4 O at 2.34 to 2.67 Å", "Mo": "4 O (1 at 1.76, 2 at 1.77 and 1 at 1.78 Å) [MoO₄ tetrahedron]", "O1 and O3": "1 Mo at 1.76 to 1.77 Å and 3 Na at 2.34 to 2.44 Å", "O2": "1 Mo at 1.78 Å and 3 Na (1 at 2.56 and 2 at 2.67 Å)", "F": "6 Na at 2.22 to 2.40 Å"}, "shortest_distances_of_other_pairs_Å": {"Na–Na": 3.09, "Na–Mo": 3.63}, "lowest_mixture_of_other_formulas": [{"formula": "Na2MoO4", "space_group": "Fd-3m", "share_of_atoms": 0.778, "formation_energy_eV_per_atom": -2.239, "structure_is_from": "the Materials Project"}, {"formula": "NaF", "space_group": "Fm-3m", "share_of_atoms": 0.222, "formation_energy_eV_per_atom": -2.951, "structure_is_from": "the Materials Project"}], "energy_above_that_mixture_meV_per_atom": 15}, "notes_on_the_results": {"notes": ["Through its 4 O and 2 F, Na1 shares faces with 4 Na, and corners with 6 Na (Na–F/O–Na 104 to 167°) and 4 Mo. Through its 4 O and 2 F, Na2 shares faces with 3 Na, edges with 2 Na, and corners with 5 Na (Na–F/O–Na 104 to 167°) and 4 Mo. Through its 4 O, Mo shares corners with 12 Na.", "The relaxed crystal is itself among the listed phases, one from the Materials Project, and the Materials Project or the COD lists a sample in its space group.", "No moments survive from a start with parallel spins.", "The band gap is indirect, from Γ to the zone-boundary point k = (0.5, 0, 0). The least direct gap lies at a point near k = (0.5, 0.1, 0). Here k is in the reciprocal axes of the conventional cell."]}, "run_times": {"relaxation_and_ground_state": ["The learned potential PET-MAD, first guess at the structure, which DFT may not use (36 atoms): 16 s on 4 vCPUs (AMD EPYC).", "r²SCAN single point (36 atoms, 16 k-points, spin-polarised): 34 s on 4 vCPUs (AMD EPYC).", "r²SCAN single point (36 atoms, 105 k-points): 14 s on 16 vCPUs (AMD EPYC).", "r²SCAN relaxation (36 atoms, 16 k-points, 5 steps): 13 s on 16 vCPUs (AMD EPYC).", "r²SCAN single point with band energies, 2 runs (36 atoms, 16 k-points): 13 s (bands at 19 k-points) and 20 s (bands at 59 k-points) on 16 vCPUs (AMD EPYC).", "r²SCAN single point with band energies (36 atoms, 16 k-points, bands at 6 k-points): 23 s on 4 vCPUs (AMD EPYC).", "Together these used 21 vCPU-minutes."]}}